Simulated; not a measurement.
{"formula": "VO2F", "space_group": "Pbcm", "property": "spin–orbit splittings at the band edges", "method": {"name": "r²SCAN with spin–orbit coupling", "program": "dft", "known_error": "In our tests on 11 semiconductors with no atom heavier than tellurium, r²SCAN's split-off energies were typically 5% under the measured ones (in Carrier and Wei, arXiv:cond-mat/0403409), while its gaps are usually too narrow, and its spin splittings have had only one test against measurement (Sakano et al., arXiv:1205.3005)."}, "notes": ["The bands, and so the gap, were made self-consistent with spin–orbit coupling, with no atom moved.", "The crystal has an inversion, which with time reversal keeps every level twofold, so no band's spins are split.", "Coordinates of k are in the reciprocal axes of the conventional cell.", "The remaining notes are on the crystal's structure and ground state.", "In our tests on thirteen oxides of pentavalent V, the gap in r²SCAN was from 13% narrower than the measured one to 30% wider, and more often wider."], "structure": {"cell": {"a": 6.943, "b": 5.469, "c": 5.892}, "sites": [["V", "4d", 0.2293, 0.0906, 0.25], ["O", "4c", 0.2892, 0.25, 0], ["O", "4d", 0.0086, 0.0244, 0.25], ["F", "4d", 0.3527, 0.8144, 0.25]], "relaxed_in": "r²SCAN+rVV10", "starting_structure": "a calculated one from the Alexandria database"}, "values": {"r²SCAN_gap_without_the_coupling_eV": 3.15, "r²SCAN_gap_with_the_coupling_eV": 3.15, "valence_top_at": "Γ", "conduction_bottom_at": "zone-boundary point k = (0.5, 0, 0)", "valence_spin_splitting_meV": 0, "valence_spin_splitting_coefficient_α_eV_Å": 0, "conduction_spin_splitting_meV": 0, "conduction_spin_splitting_coefficient_α_eV_Å": 0}, "ground_state": {"method": "r²SCAN+rVV10", "program": "dft", "energy_above_hull_meV_per_atom": 44, "magnetic_order": "none"}, "notes_on_the_results": {"notes": ["Without the coupling, neither edge is a threefold level that lies clear of the other bands, so no split-off energy is given.", "The remaining notes are on the crystal's structure and ground state.", "The crystal's relaxation began in space group P2_1/c with 16 atoms in the primitive cell, and ended within 0.03 Å of the higher symmetry of space group Pbcm.", "Another structure of this formula, one from the Materials Project in space group Cc, lies 43 meV per atom below the crystal."]}, "run_times": {"this_property": ["r²SCAN single point, 2 runs (16 atoms): 14 s (48 k-points) and 26 s (160 k-points) on 4 vCPUs (Intel Xeon).", "r²SCAN single point with band energies (16 atoms, 48 k-points, bands at 72 k-points): 8 s on 16 vCPUs (Intel Xeon).", "r²SCAN single point with band energies (16 atoms, 48 k-points, bands at 8 k-points): 16 s on 4 vCPUs (Intel Xeon).", "r²SCAN+SOC single point with band energies (16 atoms, 48 k-points, with a search for the band edges over many further k-points): 11 s on 16 vCPUs (Intel Xeon).", "Together these used 8.8 vCPU-minutes."]}}